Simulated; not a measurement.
{"formula": "CuInZrSe2S", "space_group": "Cmcm", "property": "infrared spectrum", "method": {"name": "r²SCAN, from the harmonic vibrations at Γ and the Born charges", "program": "dft", "known_error": "In our tests of r²SCAN on 200 measured infrared and Raman lines of 41 crystals, half of the frequencies were within 1.6% and nine in ten within 7%, soft ones worst, but no intensity was compared with a measurement."}, "notes": ["By symmetry, the optical modes are 5Ag + 4B1g + B2g + 5B3g, seen in Raman spectra alone; 6B1u + 6B2u + 4B3u, seen in infrared spectra alone; and 2Au, seen in neither.", "Only a few kinds of bond are examined in naming a mode's motion, so it may also stretch others.", "The lines are at their harmonic, transverse frequencies. Stability away from Γ wasn't calculated. Intensities are areas, averaged over directions and for a mole of the formula as it's written. A relative one has the largest as 100, and is null where symmetry forbids the line. Brackets give the direction of the field that is absorbed. Only the main shares of the kinetic energy are given.", "The remaining notes are on the crystal's structure and ground state.", "r²SCAN puts Cu's and Ag's filled d levels too high, so such a compound's gap is typically 0.6 to 1.1 eV too narrow, and can close."], "structure": {"cell": {"a": 3.806, "b": 14.279, "c": 9.879}, "sites": [["Cu", "4c", 0, 0.4661, 0.25], ["In", "4c", 0, 0.7334, 0.25], ["Zr", "4a", 0, 0, 0], ["Se", "8f", 0, 0.3688, 0.0506], ["S", "4c", 0, 0.0593, 0.25]], "relaxed_in": "r²SCAN", "starting_structure": "a calculated one from the Open Quantum Materials Database"}, "values": {"infrared_active_lines": 16, "strongest_line_cm-1": 107, "its_intensity_km_per_mol": 1028, "total_intensity_km_per_mol": 3432, "highest_polar_longitudinal_frequency_cm-1": 297, "lines": [{"frequency_cm-1": 24, "symmetry": "B1g", "relative_intensity": null, "raman_active": true, "kinetic_energy": "In 100%"}, {"frequency_cm-1": 28, "symmetry": "B3u (∥ a)", "relative_intensity": 4, "raman_active": false, "kinetic_energy": "In 74%"}, {"frequency_cm-1": 33, "symmetry": "B1u (∥ c)", "relative_intensity": 2, "raman_active": false, "kinetic_energy": "In 72%, Zr 16%"}, {"frequency_cm-1": 45, "symmetry": "Ag", "relative_intensity": null, "raman_active": true, "kinetic_energy": "In 98%"}, {"frequency_cm-1": 53, "symmetry": "B2u (∥ b)", "relative_intensity": 21, "raman_active": false, "kinetic_energy": "In 73%, Se 19%"}, {"frequency_cm-1": 54, "symmetry": "B3g", "relative_intensity": null, "raman_active": true, "kinetic_energy": "In 100%"}, {"frequency_cm-1": 59, "symmetry": "Au", "relative_intensity": null, "raman_active": false, "kinetic_energy": "Se 63%, Zr 37%"}, {"frequency_cm-1": 67, "symmetry": "B1u (∥ c)", "relative_intensity": 9, "raman_active": false, "kinetic_energy": "Se 63%, Zr 36%"}, {"frequency_cm-1": 77, "symmetry": "B3u (∥ a)", "relative_intensity": 0, "raman_active": false, "kinetic_energy": "Cu 70%, Se 18%"}, {"frequency_cm-1": 78, "symmetry": "Ag", "relative_intensity": null, "raman_active": true, "kinetic_energy": "Cu 49%, Se 38%"}, {"frequency_cm-1": 79, "symmetry": "B1g", "relative_intensity": null, "raman_active": true, "kinetic_energy": "Cu 85%"}, {"frequency_cm-1": 83, "symmetry": "B1u (∥ c)", "relative_intensity": 45, "raman_active": false, "kinetic_energy": "Zr 49%, Se 26%, Cu 23%"}, {"frequency_cm-1": 95, "symmetry": "B3g", "relative_intensity": null, "raman_active": true, "kinetic_energy": "Se 54%, Cu 46%"}, {"frequency_cm-1": 97, "symmetry": "B2u (∥ b)", "relative_intensity": 0, "raman_active": false, "kinetic_energy": "Se 54%, Cu 34%"}, {"frequency_cm-1": 101, "symmetry": "Au", "relative_intensity": null, "raman_active": false, "kinetic_energy": "Zr 63%, Se 37%"}, {"frequency_cm-1": 107, "symmetry": "B3u (∥ a)", "relative_intensity": 100, "raman_active": false, "kinetic_energy": "Zr 66%, Se 33%"}, {"frequency_cm-1": 133, "symmetry": "B1g", "relative_intensity": null, "raman_active": true, "kinetic_energy": "Se 100%"}, {"frequency_cm-1": 133, "symmetry": "B2g", "relative_intensity": null, "raman_active": true, "kinetic_energy": "Se 100%"}, {"frequency_cm-1": 152, "symmetry": "B3g", "relative_intensity": null, "raman_active": true, "kinetic_energy": "Se 85%"}, {"frequency_cm-1": 158, "symmetry": "B2u (∥ b)", "relative_intensity": 0, "raman_active": false, "kinetic_energy": "Zr 51%, Cu 28%, Se 20%"}, {"frequency_cm-1": 162, "symmetry": "Ag", "relative_intensity": null, "raman_active": true, "kinetic_energy": "Se 85%"}, {"frequency_cm-1": 174, "symmetry": "B1u (∥ c)", "relative_intensity": 36, "raman_active": false, "kinetic_energy": "Cu 50%, Se 22%, Zr 18%", "motion": "stretches Cu–Se"}, {"frequency_cm-1": 197, "symmetry": "Ag", "relative_intensity": null, "raman_active": true, "kinetic_energy": "Se 70%, Cu 30%", "motion": "stretches Cu–Se"}, {"frequency_cm-1": 199, "symmetry": "B2u (∥ b)", "relative_intensity": 0, "raman_active": false, "kinetic_energy": "Zr 44%, Se 37%"}, {"frequency_cm-1": 203, "symmetry": "B3g", "relative_intensity": null, "raman_active": true, "kinetic_energy": "Se 59%, Cu 40%", "motion": "stretches Cu–Se"}, {"frequency_cm-1": 225, "symmetry": "B1u (∥ c)", "relative_intensity": 2, "raman_active": false, "kinetic_energy": "Zr 57%, Se 28%"}, {"frequency_cm-1": 225, "symmetry": "B2u (∥ b)", "relative_intensity": 15, "raman_active": false, "kinetic_energy": "Zr 56%, Se 36%"}, {"frequency_cm-1": 241, "symmetry": "B1u (∥ c)", "relative_intensity": 73, "raman_active": false, "kinetic_energy": "S 73%, Se 19%"}, {"frequency_cm-1": 249, "symmetry": "Ag", "relative_intensity": null, "raman_active": true, "kinetic_energy": "S 87%", "motion": "stretches Cu–S"}, {"frequency_cm-1": 250, "symmetry": "B1g", "relative_intensity": null, "raman_active": true, "kinetic_energy": "S 85%", "motion": "stretches Cu–S"}, {"frequency_cm-1": 254, "symmetry": "B3u (∥ a)", "relative_intensity": 8, "raman_active": false, "kinetic_energy": "S 84%", "motion": "stretches Cu–S"}, {"frequency_cm-1": 258, "symmetry": "B2u (∥ b)", "relative_intensity": 18, "raman_active": false, "kinetic_energy": "S 71%, Zr 17%", "motion": "stretches Cu–S"}, {"frequency_cm-1": 318, "symmetry": "B3g", "relative_intensity": null, "raman_active": true, "kinetic_energy": "S 98%"}]}, "ground_state": {"method": "r²SCAN", "program": "dft", "energy_above_hull_meV_per_atom": 48, "magnetic_order": "none"}, "notes_on_the_results": {"notes": ["The Born charges, as means over directions and each element's atoms, are 0.07 for Cu, 2.76 for In, 6.28 for Zr, −3.06 for Se and −2.99 for S. A line's dipole needn't follow from the mean Born charges, since their principal values run from −0.26 to 0.43 for Cu, from 2.20 to 3.60 for In, from 3.53 to 7.68 for Zr, from −4.14 to −1.93 for Se and from −5.40 to −1.56 for S."]}, "run_times": {"this_property": ["r²SCAN DFPT Γ-point phonons, permittivity and Born charges with their ground state (12 atoms, 144 k-points, further k-points of its own for the field's response): 3.0 min on 16 vCPUs (Intel Xeon).", "r²SCAN DFPT Γ-point phonons with their ground state (12 atoms, 648 k-points): 6.1 min on 16 vCPUs (Intel Xeon).", "Together these used 2.4 vCPU-hours."]}}